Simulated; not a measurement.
{"formula": "MnS", "space_group": "Fm-3m", "property": "barrier to an ion's migration", "of": {"ion": "S", "charge": -2, "mechanism": "vacancy", "path": "the easiest"}, "method": {"name": "HSE06 in a supercell, on paths from nudged elastic bands in the learned potential PET-OMat", "program": "The DFT code, with UPET 0.3.1 and ASE 3.30 for the paths", "known_error": "In our tests on 21 barriers of charged defects in insulators, nearly all of them vacancies, HSE06 missed the measured one by 0.16 eV on average and was too low in 17, where r²SCAN missed by 0.13 eV; none of those tests was on a magnet."}, "notes": ["The barrier is the least energy, above the lowest form of one isolated vacancy, at which the hops that were found join into an endless path. The energy to make the vacancy, its binding to other defects, and zero-point motion are left out.", "The potential's own figures and the size corrections come from structures that the learned potential PET-OMat relaxed and DFT didn't. The potential was trained on PBE, and has no notion of charge.", "Each energy has its own size correction, for the strain between the defect and its periodic copies, which the potential finds in a cell of 256 atoms. By a sum over point charges, the charge's interaction with its copies makes the barrier too high by about 0.6 eV divided by the static permittivity, which wasn't calculated.", "HSE06 samples the supercell's whole zone with one special k-point.", "The search follows a limited number of forms and hops, and can miss a lower path.", "Fixed settings of the search for hops, unless a run says otherwise: BFGS relaxes the defect's forms to 0.015 eV/Å or for 150 steps, whichever comes first. Each hop is first relaxed halfway along, in up to 5 of the roomiest ways past the atoms in between. Only hops that may bear on a barrier, and a few more, get a band, by one of those ways. Another way gets one only if its middle lies below that band's top, so a lower way can be missed. A band starts with 5 to 9 images between its ends, and has springs of 1 eV/Å² and the improved tangent. FIRE moves it to 0.3 eV/Å or for 25 steps, and then, with its top image climbing and looser limits for the others, to 0.04 eV/Å or for 80 steps. A band that passes a resting place is split there. A top image that hasn't settled is then moved on its own, by BFGS. A hop is given up if its ends relax to other places, if over 0.12 eV/Å is left on its top image, or if an atom jumps over 2.2 Å between images. In a larger cell BFGS relaxes each form and saddle to 0.01 eV/Å or for 110 steps, with a saddle kept from moving along its unstable mode, or along its band if none is found. It counts as lost there if its fastest atom's distance to one of its 4 nearest neighbours changes by over 0.3 Å. Any band still running 120 minutes into the search is stopped, and so is any relaxation at 180 minutes.", "Fixed settings of the denser bands in PET-OMat: up to 12 hops that still have no saddle, and may decide the easiest path or the barrier that was asked for, get such bands from two starts, and keep the lower. Those have 7 to 35 images between their ends, whatever number the run has set, and springs of 5 eV/Å². FIRE moves them whole for up to 250 steps, and only then do their top images climb, by BFGS. They are given up 220 minutes into the search, and in this potential the search's other two limits on time are 180 minutes longer than usual.", "Fixed settings of DFT's correction of a hop: it takes up to 10 quasi-Newton steps, which start from the potential's force constants and move no atom over 0.2 Å. They end once the next is predicted to change the energy by under 0.02 eV, or 0.06 after the last that is allowed, and that change is added. A saddle whose first forces reach 0.15 eV/Å (rms) is also tested by a step off it, if any step is left. HSE06 takes its own such steps after the semilocal functional's, from that one's geometry and force constants wherever it has settled the cell.", "The remaining notes are on the crystal's structure and ground state.", "A real form can lie above another if it is made at high pressure or temperature. DFT can also misrank two forms, as r²SCAN puts rutile above anatase, and hcp Co above bcc.", "The competing phase MnS in space group F-43m has its ions in tetrahedra, and isn't the usual form, which is rock salt.", "r²SCAN can choose the wrong magnetic order, or give one to a crystal that really has none."], "caution": "Some of these results are doubtful; see the notes after them.", "structure": {"cell": {"a": 5.168}, "sites": [["Mn", "4a", 0, 0, 0], ["S", "4b", 0.5, 0.5, 0.5]], "relaxed_in": "r²SCAN", "starting_structure": "a measured one from the Crystallography Open Database"}, "values": {"barrier_eV": 1.6, "path_crosses_the_crystal": "in all three directions", "hops_calculated_in_DFT": [{"between": "two S sites", "length_Å": 3.65, "direction": "along ⟨110⟩", "saddle_above_the_lowest_form_eV": 1.6}], "neighbours_of_the_moving_ion": {"at_the_limiting_saddle": "4 Mn at 2.29 to 2.63 Å and 4 S at 3.10 to 3.57 Å", "nearest_other_atom_there": "Mn at 3.59 Å", "nearest_Mn_there_had_they_not_moved": "1.87 to 2.87 Å", "nearest_Mn_when_it_is_on_its_lattice_site": "6 at 2.58 Å"}, "size_correction_in_the_barrier_eV": -0.06, "by_the_learned_potential_alone": {"barrier_eV": 1.36, "energies_along_the_limiting_hop_without_size_correction_eV": [0.0, 0.27, 0.82, 1.27, 1.42, 1.3, 0.85, 0.28, 0.0], "limiting_hop_bows_by_Å": 0.5}}, "ground_state": {"method": "r²SCAN", "program": "dft", "energy_above_hull_meV_per_atom": 45, "magnetic_order": "antiferromagnetic"}, "notes_on_the_results": {"notes": ["The supercell has 64 atoms and repeats every 10.3 Å, with the crystal's lattice held. The vacancy is made by removing S²⁻, against a uniform background charge, so no polaron goes with it. The lattice is r²SCAN's, and HSE06's own could give another barrier. The potential has no notion of charge, so its own energies may be those of another charge.", "For comparison, r²SCAN by the DFT code puts the limiting saddle 1.46 eV above the same form of the vacancy, with the same correction for the cell's size, where HSE06 has 1.60.", "The supercell's net moment is 0.0 μB with the vacancy at rest, and 0.0 at the saddle. Each was started from one pattern of spins, and other states of the spins or orbitals, which weren't searched, could shift the barrier.", "On the vacancy as r²SCAN had relaxed it, HSE06 found forces of 0.04 eV/Å (rms), for which the change from relaxing, under 0.02 eV, was only estimated. On the saddle as r²SCAN had relaxed it, HSE06 found forces of 0.05 eV/Å (rms), and took 1 step, which moved atoms by up to 0.07 Å.", "Of 2 candidate hops, the potential has a finished band for 1. Those with no finished band include one of 5.17 Å along ⟨100⟩, whose roughly relaxed middle lies at 3.59 eV.", "To the potential this lattice is stretched, with a mean tension of 2.5 GPa, which can shift its own values. PET-OMat takes no spins as input, and learned mostly from parallel ones.", "In the supercell the potential has 1.42 eV for the saddle that limits its own easiest path, and on the same structures, with no atom moved, a second potential, MACE-MPA-0, has 1.35 eV.", "The remaining notes are on the crystal's structure and ground state.", "The crystal lies 45 meV per atom above another structure of this formula, a measured one (COD 9008854) in space group F-43m.", "In its magnetic order, a distortion strains the crystal by up to 0.4%, which is averaged out in the structure that is given.", "Without a U, the gap in r²SCAN of a compound with moments on an open d shell can be several times too narrow."]}, "run_times": {"this_property": ["PBEsol+U single point (4 atoms, 32 k-points, spin-polarised): 2 s on 4 vCPUs (Intel Xeon 6975P-C).", "HSE06 single point, 5 runs (spin-polarised): from 7 s (4 atoms, 108 k-points) to 4.0 min (63 atoms, 1 k-point, charged cell) on 16 vCPUs (Intel Xeon), summing to 9.1 min.", "r²SCAN single point, 8 runs (spin-polarised): from 2 s (4 atoms, 108 k-points) to 26 s (63 atoms, 1 k-point, charged cell) on 4 vCPUs (AMD EPYC), summing to 2.9 min.", "The learned potential PET-OMat, relaxations and nudged elastic bands for a vacancy's hops, then single points of the smaller cell in MACE-MPA-0 (63 atoms, at least 1 path, minima and saddles relaxed again with 255 atoms): 69 s on 16 vCPUs (AMD EPYC).", "The learned potential PET-OMat, finite-difference Hessian to precondition DFT's steps, 2 runs (63 atoms): 41 to 42 s each on 4 vCPUs (AMD EPYC).", "Together these used 3.0 vCPU-hours."]}}